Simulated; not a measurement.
{"formula": "MgHgSn2As4", "space_group": "I-4", "property": "point defect", "of": {"defect": "Li on Hg's site"}, "method": {"name": "HSE06 supercell at one k-point, with the atoms held where r²SCAN+rVV10 left them after a search in PBEsol, and corrected for its size", "program": "VASP 6.6.1, with our DFT code for the band gap and the permittivities, and pydefect 0.10.1 for the correction"}, "notes": ["Charges from +1 to −1 were calculated, in a supercell of 48 atoms whose images lie 11.3 Å apart. There, at one mean-value k-point, away from Γ, VASP relaxed eight defect structures with PBEsol, and then, with r²SCAN+rVV10, the best at each charge that the defect held. A relaxation stops, often at its first step in the second functional, once it is predicted to gain under 4 meV more in the first or 8 meV in the second, and that gain is counted. One that runs out of steps may have up to 50 meV left. The size correction (after Kumagai and Oba) uses a static permittivity of 15.8 to 17.1 by axis, from our DFT code's perturbation theory with r²SCAN. That functional gives this crystal a direct gap of only 0.19 eV, so the permittivity is a rough one, from a coarse k-mesh that avoids the points of high symmetry.", "Only the nearest neighbours are listed, so longer bonds may be left out.", "A shallow level's depth isn't the hybrid's own, since the model takes its mass and permittivity from the study in r²SCAN.", "The remaining notes are on the crystal's structure and ground state.", "The ground state's two gaps alone don't show whether spin–orbit coupling has inverted the bands."], "caution": "Some of these results are doubtful; see the notes after them.", "values": {"host_band_gap_eV": 0.46, "stable_charges": [0, -1], "transition_levels": [{"charges": "0/-1", "above_valence_band_eV": 0.01, "below_conduction_band_eV": 0.44, "kind": "shallow acceptor"}]}, "structure": {"cell": {"a": 6.095, "c": 11.921}, "sites": [["Mg", "2a", 0, 0, 0], ["Hg", "2c", 0, 0.5, 0.25], ["Sn", "2b", 0, 0, 0.5], ["Sn", "2d", 0, 0.5, 0.75], ["As", "8g", 0.2467, 0.2518, 0.8766]], "relaxed_in": "r²SCAN+rVV10", "starting_structure": "a calculated one from the Open Quantum Materials Database"}, "ground_state": {"method": "r²SCAN+rVV10", "program": "our DFT code", "energy_above_hull_meV_per_atom": 13, "magnetic_order": "none"}, "notes_on_the_results": {"notes": ["VASP then ran HSE06 on two of the defect's structures and on the perfect cell, with the atoms held. Those are the states that were stable in r²SCAN or might become so, and the hybrid hasn't tested any other charge. The valence-band top is the perfect cell's highest level, moved by r²SCAN's step from its k-point to the true top, and the gap of 0.5 eV is HSE06's by our DFT code. These values leave out spin–orbit coupling, which narrows the ground state's gap by 0.09 eV.", "As the Fermi level rises through the gap, the defect's charge goes from 0 to −1. (0/−1) is shallow: no deeper state of its hole was found, and a hydrogen-like model with a calculated band mass of 0.29 free-electron masses binds it by roughly 0.014 eV. No positive state was found to be stable in the gap.", "Counting from the valence-band top, the study from r²SCAN+rVV10's energies, in the same gap, has (0/−1) shallow, about 0.014 eV from the valence-band top by a hydrogen-like model.", "At a charge of −1, it has 4 As at 2.52 Å, where Hg had 4 As at 2.65 Å.", "In HSE06 some of the charge is in a band at a charge of 0, so that state is left out.", "These further numbers aren't settled. A state at a charge of 0 isn't counted, since some of the charge is in a band. If it is counted, then by HSE06's own states, at 0 and −1, (0/−1) lies 0.04 eV above the valence-band top. The energy of so spread a hole depends on the cell. At its one k-point, the perfect crystal's highest filled level lies 0.17 eV below the valence-band top, and the hole gains up to 0.10 eV by exchange with itself.", "The remaining notes are on the crystal's structure and ground state.", "In r²SCAN+rVV10, a gap as narrow as this crystal's is often half the real one, or less."], "on_the_method": {"known_error": "Only two deep acceptors' levels were checked, which were 0.06 and 0.13 eV deeper than measured."}}, "run_times": {"this_property": ["Our DFT code, r²SCAN single point, 2 runs (8 atoms): 10 s (4×4×4 k-mesh) and 21 s (200 k-points) on 4 vCPUs (Intel Xeon Platinum 8259CL).", "Our DFT code, r²SCAN single point with band energies, 3 runs (8 atoms, 5×5×5 k-mesh): from 15 s (bands at 3 k-points) to 30 s (bands at 97 k-points) on 4 vCPUs (Intel Xeon), summing to 62 s.", "Our DFT code, HSE06 single point (8 atoms, 75 k-points): 71 s on 16 vCPUs (AMD EPYC).", "Our DFT code, HSE06 single point with band energies (8 atoms, 75 k-points, bands at 3 k-points): 2.0 min on 16 vCPUs (AMD EPYC).", "Our DFT code, r²SCAN single point with band energies (8 atoms, 75 k-points, bands at 4 k-points): 12 s on 4 vCPUs (AMD EPYC).", "Our DFT code, r²SCAN DFPT permittivity and Born charges with their ground state (8 atoms, 4×4×4 k-mesh): 3.4 min on 16 vCPUs (AMD EPYC).", "Our DFT code, r²SCAN DFPT Γ-point phonons with their ground state (8 atoms, 4×4×4 k-mesh): 11 min on 16 vCPUs (AMD EPYC).", "pydefect, finite-size charge corrections, 8 runs: 2 to 3 s each on 4 vCPUs, summing to 18 s.", "Its runs, timed or not, include those on the perfect crystal, and the semilocal search for the defect's structures."]}}